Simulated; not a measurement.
{"formula": "RbKSnBr4", "space_group": "I4mm", "property": "band gap", "method": {"name": "HSE06, without phonons or spin–orbit coupling, but for the values that name the coupling", "program": "dft", "known_error": "In our tests on 31 oxides and halides of Zn, Cd, Ga, In, Ge, Sn or Sb, HSE06's gap was nearly always narrower than the measured one, by 0.55 eV on average."}, "notes": ["The change that spin–orbit coupling makes to the gap is from HSE06 made self-consistent with it.", "If this is a halide perovskite, its gap with the coupling is far too narrow: in our tests by 0.5 eV with germanium, and in static cubic cells by 1.1 to 2.1 with tin and 1.5 with lead.", "Coordinates of k are in the reciprocal axes of the conventional cell."], "values": {"band_gap_eV": 1.48, "gap_type": "direct", "valence_top_at": "zone-boundary point k = (0.5, 0.5, 0)", "conduction_bottom_at": "zone-boundary point k = (0.5, 0.5, 0)", "least_direct_gap_eV": 1.48, "band_gap_with_spin_orbit_eV": 1.29, "least_direct_gap_with_spin_orbit_eV": 1.29}, "structure": {"cell": {"a": 5.707, "c": 16.929}, "sites": [["Rb", "2a", 0, 0, 0], ["K", "2a", 0, 0, 0.2724], ["Sn", "2a", 0, 0, 0.6362], ["Br", "2a", 0, 0, 0.4606], ["Br", "2a", 0, 0, 0.8057], ["Br", "4b", 0, 0.5, 0.1399]], "relaxed_in": "r²SCAN+rVV10", "starting_structure": "a calculated one from the Alexandria database"}, "ground_state": {"method": "r²SCAN+rVV10", "program": "dft", "energy_above_hull_meV_per_atom": 87, "band_gap_eV": 1.2, "band_gap_with_spin_orbit_eV": 1.01, "magnetic_order": "none"}, "run_times": {"this_property": ["HSE06 single point with band energies (7 atoms, 75 k-points, bands at 2 k-points): 19 s on 16 vCPUs (Intel Xeon).", "HSE06 single point (7 atoms, 16 k-points): 7 s on 16 vCPUs (Intel Xeon).", "HSE06+SOC single point (7 atoms, 16 k-points): 32 s on 16 vCPUs (Intel Xeon).", "Together these used 15 vCPU-minutes."]}}